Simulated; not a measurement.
{"formula": "Lu2Cr2C3", "space_group": "C2/m", "property": "electric field gradients and quadrupole couplings", "method": {"name": "r²SCAN", "program": "dft", "known_error": "In our tests on 74 crystals, none a known magnet or with a U, 83 quadrupole couplings lay typically 10% from the measured ones, but small ones can be far off, and in four salts with nearly degenerate d orbitals Fe's Mössbauer splittings were mostly 1.6 to 3 times too large."}, "notes": ["The gradients are for atoms at rest. Vzz is the tensor's principal value of largest size. A coupling is the size of eQVzz/h, for the isotope's tabulated quadrupole moment Q (Stone, IAEA, INDC(NDS)-0833, 2021). A site's number counts its element's sites in the structure's order.", "Spin–orbit coupling is left out, which can move the gradients at and beside Lu. In our tests it moved some heavy elements' by next to nothing, and Bi's in Bi₂Se₃ by over half.", "The gradients are those of the magnetic state, whose order, uneven filling of the orbitals or slight distortion can give a site a gradient or an asymmetry that the structure's symmetry forbids. Where it makes a site's atoms differ, the largest is given. An NQR line leaves out the hyperfine field of that order, which would split it.", "The remaining notes are on the crystal's structure and ground state.", "r²SCAN can give a metal moments that are too large, or that the real one lacks, and can choose the wrong order."], "caution": "Some of these results are doubtful; see the notes after them.", "structure": {"cell": {"a": 10.391, "b": 3.307, "c": 5.404, "beta": 106.65}, "sites": [["Lu", "4i", 0.3912, 0, 0.6838], ["Cr", "4i", 0.1543, 0, 0.8827], ["C", "2a", 0, 0, 0], ["C", "4i", 0.2815, 0, 0.2364]], "relaxed_in": "r²SCAN", "starting_structure": "a calculated one from the Materials Project"}, "values": {"sites": {"Lu": {"Vzz_1e21_V_per_m2": -18.6, "asymmetry": 0.62, "isotope": "175Lu", "quadrupole_coupling_size_MHz": 1573, "highest_NQR_line_MHz": 324}, "Cr": {"Vzz_1e21_V_per_m2": 1.93, "asymmetry": 0.87, "Vzz_axis": "at 63° to its shortest bond (to C)", "isotope": "53Cr", "quadrupole_coupling_size_MHz": 7.0, "highest_NQR_line_MHz": 3.92}, "C1": {"Vzz_1e21_V_per_m2": -1.57, "asymmetry": 0.98}, "C2": {"Vzz_1e21_V_per_m2": 1.31, "asymmetry": 0.41}}}, "ground_state": {"method": "r²SCAN", "program": "dft", "energy_above_hull_meV_per_atom": 0, "magnetic_order": "antiferromagnetic"}, "notes_on_the_results": {"notes": ["By Löwdin's projections, Cr's d orbitals hold 5.01 electrons, and dxy + dx²−y² − (dxz + dyz)/2 − dz² is −0.01, with z along the axis of Vzz. These counts move charge from anions to cations, so they compare only between sites with like neighbours, and to about 0.03 electron. A positive imbalance makes Vzz more positive, but uneven p orbitals, which aren't counted, often outweigh it.", "At Lu, C1 and C2, a coarser mesh of k-points may change the gradient by up to a quarter, or by 0.04 × 10²¹ V/m² where it is small.", "Where the asymmetry is near 1, Vzz's sign and axis say little."]}, "run_times": {"this_property": ["r²SCAN single point with electric field gradients, 2 runs (14 atoms, spin-polarised): 2.0 min (486 k-points) and 2.9 min (1,080 k-points) on 16 vCPUs (AMD EPYC).", "r²SCAN single point (14 atoms, 486 k-points, spin-polarised): 2.6 min on 16 vCPUs (AMD EPYC).", "Together these used 2.0 vCPU-hours."]}}